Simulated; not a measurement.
{"material": "amorphous SiO₂/largely crystalline HfO₂ with an oxide layer of 50% Al and 50% P", "family": "dipole layers between amorphous silica and largely crystalline hafnia", "design": {"dopant": "P", "codopant": "Al", "share": 50}, "added_cations_1e14_per_cm2": {"Al": 3.63, "P": 3.63}, "method": "Learned potentials made this structure. NEP89 quenched the two films, and PET-MAD relaxed them, and then, with every mass set to 25 u, melted the middle of the stack at 5000 K, held it at 3200 K for 4.5 ps, cooled it to 1400 K in 9 ps and then to 100 K, and relaxed it. r²SCAN at 500 eV (PAW, Γ point, dipole correction) then relaxed it for up to 12 steps, towards 0.12 eV/Å. Atoms tagged 0 stayed where the potentials put them, and those tagged 2 moved as one body. The undoped stacks' and crystalline oxides' values were calculated beforehand in the DFT code, with the same PAW files. A threshold shift is the vacuum step of a blank, which is the same stack with a layer of HfO₂, less this stack's. In trials with P alone, no chain of bonds joined the silica to the hafnia in 3 of 16 cells. The shift of such a cell is that of two separate faces with the oxide between them, and not of a bonded gate stack.", "check_against_measurements": "This method missed its check: for six elements, differences between mean shifts were 0.32 V off, where 0.25 was allowed and predicting no change gives 0.44. That supports a large change's direction, and not its size. The other quantities are unchecked. Measured with Al alone, in other stacks: +40 mV for each 10¹⁴/cm² (Suarez-Segovia et al., IEEE Electron Device Letters), and +0.12 V for 0.56 nm of its oxide (Zheng et al., IEEE Transactions on Electron Devices, 2022). No measured shift was compared for P.", "limits": "There is no silicon channel, gate metal or fixed charge, and the layer was put at the interface by hand. The potentials have no explicit long-range electrostatics. PET-MAD's energies favour large dipoles more than r²SCAN's do, so it probably exaggerates differences between layers. The slab's free faces can set its gap. The melt's height is fixed by an assumed volume for each oxide, which the added thickness mostly repeats.", "note": "This is one small glass. Its step scatters from glass to glass by 0.6 to 1.2 V, depending on the layer, so only the mean of many is a prediction. A state's shares are as the DFT code divides it among the atoms, and another division would give other shares.", "zero_of_the_shifts": "The blank only adds HfO₂ to HfO₂, which should shift nothing, yet its vacuum step lies 0.26 ± 0.05 V from that of the stack with no layer, for an unknown cause. So the zero of these shifts is unsure by about that much, and those from the blank were mostly more negative than the measured ones. This layer's mean shift is negative from the blank and positive from the stack with no layer, so the calculation doesn't show which way it moves a threshold.", "threshold_shift_of_all_cells_V": {"mean": -0.025, "standard_error": 0.11, "cells": 124, "mean_from_the_stack_with_no_layer": 0.246}, "left_out_of_the_mean_because": "the gap was under 0.2 eV", "r2SCAN": {"vacuum_step_hafnia_less_silica_eV": -4.358, "slab_gap_eV": 0.049, "highest_filled_state_shares": {"O": 0.94, "Si": 0.06, "Hf": 0.0, "Al": 0.0, "P": 0.0}, "lowest_empty_state_shares": {"O": 0.4, "Si": 0.0, "Hf": 0.6, "Al": 0.0, "P": 0.0}, "threshold_shift_V": 2.813, "largest_force_left_eV_per_angstrom": 0.104, "dopants": {"Al": {"effective_coordination_number": 4.41, "oxygen_bond_angstrom": 1.816, "share_of_its_oxygens_on_Si": 0.17, "share_of_its_oxygens_on_Hf": 0.5}, "P": {"effective_coordination_number": 3.96, "oxygen_bond_angstrom": 1.536, "share_of_its_oxygens_on_Si": 0.31, "share_of_its_oxygens_on_Hf": 0.31}}, "Si_O_Si_bridges": 42, "oxygens_on_one_Si": 12, "O_O_bonds": 0}, "structure_from_the_learned_potentials": {"cell_angstrom": [10.5, 10.5, 29.0], "elements": "O Si Si Si O O O Si O O O O O O O Si O O Si Si O O Si O O Si O O Si O Si O Si O Si O O O Si O O O O O Si Si O O O Si O O O O Si O O Si O O O O O Si O Si O Si Si Si O O O O O Hf O Hf O O Hf Hf Hf Hf Hf O O O Hf O O O O Hf O Hf O O O O O O O O O O O O O Hf O Hf Hf O Hf Hf O O O O Hf Hf O O O Hf O O Hf O Hf Hf Hf O O O Hf O O O O Hf O O Al O O O P O P O P O O O O O Al O Al O O O P Al O O", "tags": "111010100110101011000100100011101000011111101111011010101000010100111010111121111111212121222221221212221222122122211111211122211122221122122121111111111111111111111111", "positions_angstrom": [[1.542, 7.843, 12.333], [6.296, 9.416, 10.189], [2.282, 6.658, 11.532], [6.634, 8.382, 7.26], [5.16, 0.167, 12.683], [3.826, 2.789, 8.575], [7.314, 0.163, 10.575], [9.465, 2.589, 8.028], [0.504, 2.255, 7.564], [0.732, 8.95, 10.085], [2.175, 8.039, 7.966], [0.215, 10.23, 7.521], [6.329, 8.02, 11.108], [9.564, 5.928, 5.84], [4.756, 9.89, 10.251], [0.152, 10.073, 5.886], [10.285, 4.047, 12.148], [8.132, 4.642, 10.854], [8.408, 1.641, 5.591], [4.251, 2.934, 7.035], [5.741, 6.997, 7.262], [3.831, 6.17, 14.565], [5.97, 5.375, 7.183], [7.142, 5.053, 6.119], [5.691, 5.289, 11.016], [5.689, 0.572, 5.853], [8.088, 7.968, 6.717], [10.138, 7.206, 8.151], [8.712, 3.778, 12.09], [2.073, 5.313, 12.431], [6.681, 4.359, 10.133], [8.391, 1.663, 7.226], [2.91, 2.329, 9.879], [6.766, 9.087, 8.702], [2.854, 0.858, 5.899], [1.548, 0.157, 5.226], [4.211, 0.313, 5.183], [1.678, 1.254, 9.634], [1.034, 7.69, 8.993], [5.814, 4.225, 14.975], [6.564, 2.728, 10.169], [9.727, 0.137, 14.909], [2.047, 3.487, 10.667], [4.683, 4.481, 6.736], [1.192, 9.265, 11.625], [5.456, 6.75, 11.671], [7.902, 4.266, 13.476], [9.098, 2.107, 9.549], [3.076, 2.492, 5.974], [7.806, 1.7, 10.5], [1.564, 6.505, 10.076], [6.43, 4.784, 8.618], [2.56, 10.141, 11.789], [9.149, 4.119, 7.631], [6.802, 1.119, 15.865], [2.651, 0.53, 7.509], [3.877, 7.016, 11.5], [9.586, 7.378, 6.617], [9.504, 0.503, 5.192], [8.792, 3.213, 5.192], [6.974, 1.133, 5.002], [3.89, 1.732, 11.005], [6.045, 9.573, 6.347], [4.071, 0.193, 11.505], [5.433, 1.809, 6.89], [8.686, 4.574, 6.137], [8.366, 2.201, 11.964], [9.424, 9.576, 13.7], [1.388, 3.921, 12.062], [1.196, 0.878, 8.143], [6.522, 10.199, 15.315], [10.424, 8.464, 5.72], [8.523, 2.773, 20.382], [5.474, 1.698, 16.576], [1.361, 2.622, 20.277], [8.46, 6.807, 18.449], [10.214, 1.308, 22.183], [3.229, 4.051, 19.878], [5.017, 8.274, 20.297], [4.82, 5.356, 19.776], [4.878, 1.719, 18.435], [10.212, 3.983, 19.67], [10.368, 9.391, 19.941], [6.853, 9.196, 19.896], [6.714, 5.088, 23.571], [6.832, 5.574, 18.22], [4.965, 9.04, 23.936], [4.888, 2.76, 20.327], [4.966, 7.672, 22.465], [8.151, 4.115, 15.948], [3.21, 3.837, 21.985], [6.714, 6.555, 22.177], [10.217, 3.837, 21.988], [10.214, 5.086, 23.574], [3.212, 1.308, 22.18], [8.116, 1.609, 18.803], [4.961, 3.79, 23.936], [1.467, 9.036, 23.937], [3.227, 7.644, 18.311], [10.213, 6.556, 22.181], [8.18, 1.129, 16.814], [1.466, 3.789, 23.948], [1.463, 0.979, 23.998], [8.464, 0.982, 23.997], [6.315, 0.438, 19.087], [8.46, 6.234, 23.995], [6.721, 3.835, 21.988], [4.965, 0.98, 23.99], [1.549, 5.162, 19.517], [4.964, 2.421, 22.464], [6.721, 9.084, 21.982], [10.33, 1.229, 16.396], [1.463, 7.671, 22.462], [1.463, 6.233, 23.995], [8.465, 7.673, 22.463], [1.333, 6.822, 18.294], [3.012, 2.635, 18.425], [8.616, 5.262, 19.917], [9.786, 2.732, 18.083], [10.175, 5.333, 17.819], [10.214, 10.333, 23.568], [3.173, 9.035, 19.88], [1.55, 10.402, 20.298], [8.457, 7.927, 20.315], [3.216, 6.557, 22.181], [6.716, 10.336, 23.567], [10.216, 9.085, 21.981], [0.637, 0.44, 18.019], [6.681, 4.36, 19.891], [1.5, 7.844, 20.259], [1.463, 2.424, 22.472], [8.466, 2.425, 22.469], [3.213, 10.332, 23.567], [8.469, 3.791, 23.946], [10.212, 5.742, 14.991], [4.06, 5.138, 17.233], [3.213, 5.085, 23.572], [6.718, 1.307, 22.177], [6.644, 2.955, 18.516], [4.966, 6.233, 23.998], [8.467, 9.039, 23.938], [5.128, 6.635, 17.943], [3.213, 9.084, 21.98], [10.238, 7.996, 18.524], [6.194, 9.705, 13.696], [3.52, 0.212, 18.834], [1.727, 1.337, 15.399], [2.875, 3.6, 15.317], [5.07, 7.083, 14.509], [7.219, 2.201, 14.665], [7.237, 3.744, 14.776], [5.708, 6.944, 15.911], [1.731, 2.747, 14.854], [6.804, 8.071, 18.276], [9.994, 8.14, 14.361], [10.445, 9.896, 12.469], [8.681, 10.446, 19.796], [8.887, 7.257, 16.442], [4.184, 4.735, 15.553], [5.924, 6.54, 13.281], [9.829, 4.562, 16.234], [0.954, 7.385, 16.332], [1.656, 2.822, 13.318], [0.333, 3.211, 15.545], [10.134, 7.181, 15.539], [1.91, 1.232, 19.109], [4.864, 8.528, 14.136], [7.899, 9.42, 13.25]]}, "structure_after_r2SCAN": {"cell_angstrom": [10.5, 10.5, 29.0], "elements": "O Si Si Si O O O Si O O O O O O O Si O O Si Si O O Si O O Si O O Si O Si O Si O Si O O O Si O O O O O Si Si O O O Si O O O O Si O O Si O O O O O Si O Si O Si Si Si O O O O O Hf O Hf O O Hf Hf Hf Hf Hf O O O Hf O O O O Hf O Hf O O O O O O O O O O O O O Hf O Hf Hf O Hf Hf O O O O Hf Hf O O O Hf O O Hf O Hf Hf Hf O O O Hf O O O O Hf O O Al O O O P O P O P O O O O O Al O Al O O O P Al O O", "tags": "111010100110101011000100100011101000011111101111011010101000010100111010111121111111212121222221221212221222122122211111211122211122221122122121111111111111111111111111", "positions_angstrom": [[1.638, 7.948, 12.24], [6.328, 9.543, 10.148], [2.34, 6.76, 11.414], [6.634, 8.382, 7.26], [5.219, 0.364, 12.63], [3.826, 2.789, 8.575], [7.368, 0.255, 10.578], [9.465, 2.589, 8.028], [0.504, 2.255, 7.564], [0.863, 9.0, 9.957], [2.229, 7.986, 7.822], [0.215, 10.23, 7.521], [6.348, 8.195, 11.136], [9.564, 5.928, 5.84], [4.809, 10.077, 10.201], [0.152, 10.073, 5.886], [10.366, 4.213, 12.161], [8.249, 4.73, 10.722], [8.408, 1.641, 5.591], [4.251, 2.934, 7.035], [5.741, 6.997, 7.262], [3.846, 6.427, 14.617], [5.97, 5.375, 7.183], [7.142, 5.053, 6.119], [5.823, 5.414, 11.026], [5.689, 0.572, 5.853], [8.088, 7.968, 6.717], [10.138, 7.206, 8.151], [8.802, 3.936, 12.005], [2.201, 5.427, 12.356], [6.747, 4.436, 10.12], [8.391, 1.663, 7.226], [2.875, 2.392, 9.84], [6.766, 9.087, 8.702], [2.854, 0.858, 5.899], [1.548, 0.157, 5.226], [4.211, 0.313, 5.183], [1.677, 1.28, 9.639], [1.115, 7.697, 8.844], [5.874, 4.494, 14.897], [6.6, 2.817, 10.27], [9.924, -0.014, 14.778], [2.003, 3.603, 10.53], [4.683, 4.481, 6.736], [1.294, 9.344, 11.47], [5.498, 6.882, 11.593], [7.935, 4.564, 13.319], [9.121, 2.146, 9.559], [3.076, 2.492, 5.974], [7.857, 1.792, 10.534], [1.58, 6.538, 10.018], [6.43, 4.784, 8.618], [2.638, 10.229, 11.751], [9.149, 4.119, 7.631], [6.943, 1.406, 15.602], [2.651, 0.53, 7.509], [3.934, 7.125, 11.379], [9.586, 7.378, 6.617], [9.504, 0.503, 5.192], [8.792, 3.213, 5.192], [6.974, 1.133, 5.002], [3.845, 1.891, 11.024], [6.045, 9.573, 6.347], [4.112, 0.353, 11.458], [5.433, 1.809, 6.89], [8.686, 4.574, 6.137], [8.47, 2.347, 11.971], [9.516, 9.546, 13.468], [1.457, 4.081, 11.943], [1.196, 0.878, 8.143], [6.66, 10.452, 15.16], [10.424, 8.464, 5.72], [8.741, 3.272, 20.046], [5.639, 2.019, 16.325], [1.518, 3.126, 19.947], [8.674, 7.265, 18.164], [10.438, 1.877, 21.848], [3.501, 4.627, 19.409], [5.225, 8.774, 19.963], [5.115, 5.915, 19.597], [5.062, 2.164, 18.158], [10.435, 4.523, 19.412], [10.58, 9.93, 19.571], [7.082, 9.698, 19.571], [6.938, 5.656, 23.236], [7.055, 6.026, 17.939], [5.189, 9.608, 23.601], [5.098, 3.302, 19.986], [5.189, 8.24, 22.13], [8.219, 4.359, 15.793], [3.433, 4.406, 21.65], [6.937, 7.124, 21.842], [10.441, 4.405, 21.654], [10.437, 5.655, 23.239], [3.435, 1.876, 21.845], [8.325, 2.113, 18.455], [5.185, 4.359, 23.601], [1.69, 9.605, 23.602], [3.42, 8.092, 17.997], [10.436, 7.124, 21.846], [8.38, 1.48, 16.499], [1.69, 4.358, 23.613], [1.687, 1.548, 23.663], [8.687, 1.551, 23.662], [6.518, 0.932, 18.805], [8.684, 6.803, 23.66], [6.944, 4.404, 21.653], [5.188, 1.549, 23.655], [1.78, 5.686, 19.258], [5.188, 2.99, 22.13], [6.945, 9.653, 21.647], [10.497, 1.292, 16.023], [1.687, 8.24, 22.128], [1.686, 6.801, 23.66], [8.688, 8.242, 22.128], [1.51, 7.292, 17.955], [3.182, 3.058, 18.129], [8.812, 5.778, 19.685], [9.924, 3.346, 17.716], [10.37, 5.792, 17.648], [10.438, 10.902, 23.234], [3.367, 9.514, 19.55], [1.781, 10.907, 20.029], [8.701, 8.462, 19.992], [3.439, 7.125, 21.846], [6.94, 10.905, 23.232], [10.44, 9.654, 21.646], [0.695, 0.877, 17.857], [6.916, 4.828, 19.576], [1.677, 8.376, 19.931], [1.687, 2.992, 22.137], [8.69, 2.994, 22.135], [3.437, 10.901, 23.232], [8.693, 4.359, 23.612], [10.348, 5.774, 14.969], [4.197, 5.407, 17.277], [3.436, 5.654, 23.237], [6.941, 1.876, 21.843], [6.842, 3.415, 18.19], [5.189, 6.802, 23.663], [8.691, 9.608, 23.604], [5.344, 7.106, 17.78], [3.437, 9.653, 21.645], [10.445, 8.512, 18.159], [6.271, 9.87, 13.568], [3.697, 0.666, 18.506], [1.927, 1.511, 15.218], [2.917, 3.857, 15.262], [5.092, 7.307, 14.419], [7.285, 2.495, 14.417], [7.3, 4.037, 14.622], [5.809, 7.205, 15.791], [1.863, 2.94, 14.694], [6.991, 8.52, 17.992], [10.043, 8.034, 13.965], [10.504, 9.981, 12.274], [8.86, 10.957, 19.483], [9.034, 7.544, 16.166], [4.256, 4.968, 15.541], [5.902, 6.702, 13.23], [9.928, 4.602, 16.252], [1.087, 7.643, 15.985], [1.847, 2.978, 13.172], [0.405, 3.295, 15.292], [10.255, 7.267, 15.266], [2.09, 1.724, 18.838], [4.903, 8.752, 14.06], [7.96, 9.501, 13.148]]}, "run_times": ["melt and quench of 2 cells with the learned potential PET-MAD, 64 runs (168 atoms): 2,604 to 7,128 s each on 4 vCPUs (AMD EPYC, Intel Xeon).", "r²SCAN relaxation, 127 runs (168 atoms): 114 to 1,436 s each on 16 vCPUs (AMD EPYC, Intel Xeon).", "HSE06 single point, 4 runs (168 atoms): 409 to 771 s each on 16 vCPUs (AMD EPYC, Intel Xeon)."]}